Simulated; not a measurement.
{"fragment": "Si3H8", "formula": "Si3H8", "covered_by": "I*, 8 in the cell, or 5.9 a nm²", "face": "Mo₃Si(110)", "about": "Part of a network of reactions for the thermal atomic layer deposition of Mo3Si on itself. The slab was cut from the crystal at rev-vdW-DF2's lattice (a = 4.891 Å), and is 6.7 Å thick, with its lowest 44% of atoms held and Si outermost. In rev-vdW-DF2 it had the lowest surface energy of 15 endings of 5 low-index faces that aren't polar, each in its smallest cell, at chemical potentials midway between those of the film's equilibria with its two neighbouring solids. In rev-vdW-DF2's tests of this slab with Cl, CO and an adatom, a finer k-mesh than the energies' moved an energy of adsorption by up to 0.008 eV (0.5%), a wider cell (where the site was the same) by 0.005 eV (0.3%), and more held layers by 0.05 eV (3.1%), where the percentages are of those energies' mean size.", "method": "Plane-wave PAW DFT in our DFT code. rev-vdW-DF2 made the structures and vibrations, from starts that learned potentials proposed, and r²SCAN+rVV10, optB88-vdW and RPBE are single points on those structures. optB88-vdW is close kin to rev-vdW-DF2, so their agreement shows little. RPBE has no dispersion, so it binds large fragments too weakly, to the slab and to each other. A star marks what is adsorbed. Energies are electronic, with no zero-point energy unless they say so. PET-MAD ran with D3 dispersion. The slab is Mo48Si24, with its lowest 32 atoms held, in a cell of 1.35 nm² by 27.5 Å, with a dipole correction. Its k-mesh is 2×2 shifted for structures and 3×3 shifted for energies, which are extrapolated from a Gaussian smearing of 0.2 eV. Each energy had a search for lower electronic states. rev-vdW-DF2's also tested for a magnet, and the other methods have spin only where it found one. In a bond or a structure the slab's atoms are marked (s) and the layer's (l), and z is from the slab's highest atom under the layer alone. Atoms count as bonded within 1.22 times the sum of their covalent radii plus 0.1 Å, and hollows of different stacking aren't told apart. Wavenumbers are with the slab held still, so by the reduced mass the stretch of a bond to one of its atoms is too low, by up to about half where that atom is much the lighter. The layer is held still too, so the stretch of a heavy atom's bond to one of its light atoms can be several times too low. The layer's copies are spectators, and whatever the equation names is added to them. Every structure has that same count, which stay whole on the slab but are arranged anew, and its energy is taken against the layer alone, as its own search arranged it, which needn't be the lowest way. What is added can squeeze the spectators into the rest of a small cell, which can cost more than on a wide face at this coverage. Only a metal atom that is added, bare or in a complex, may bond to spectators, and not if one of its ligands is their like. Any other bond to one counts as another species, and so as another step. Whether such a layer would form, or last at a process's temperature, isn't tested here.", "the_layer_alone_in_rev-vdW-DF2": {"copies_by_their_bonds": {"I to 1 Mo and 1 Si": 8}}, "known_errors": ["Against 9 binding energies of H, O and small molecules on Ru, Rh and Ir, derived from measurements, the mean absolute error was 0.33 eV (29% of the mean size) in rev-vdW-DF2, 0.49 (43%) in r²SCAN+rVV10, 0.33 (29%) in optB88-vdW and 0.29 (25%) in RPBE. In rev-vdW-DF2, all of them were too strong. RPBE's error is mostly that of NH₃ and two alkanes, which it binds too weakly or not at all. In rev-vdW-DF2, 7 differences between them of over 0.2 eV (0.61 on average) were 25% off, and 100% had the right sign. So rev-vdW-DF2 missed our pass mark (0.2 eV and 25%, with differences under 50% off and 85% right in sign). Trends between faces are barely tested. No measured case had a halogen, a precursor or a large ligand, or was on Mo or a compound.", "That check is of clean faces. Among spectators only two values were checked, water's binding among O on Ru and CO's barrier to burning among O on Rh (with 0.44 of a layer, against the measured 0.5), and the mean absolute error was 0.18 eV (20% of the mean size) in rev-vdW-DF2, 0.33 (37%) in r²SCAN+rVV10, 0.18 (21%) in optB88-vdW and 0.27 (30%) in RPBE. These are too few for a pass.", "A lower arrangement may exist. A fragment that is no step's reactant has seldom had such a start.", "Of 161 random states and tops on covered faces, a search twice as long from another seed found one lower by over 0.1 eV for 29 (18%), by 1.12 eV at most, and only a higher one for 25. It found one for 1 of the 2 that had none.", "In 14 random cases with no spin in the narrower cells, VASP's r²SCAN+rVV10 gave the saddles' heights over their two ends within 0.008 eV of this program's on average (1.0% of their mean size), and 0.04 eV at worst."], "search": "The learned potential PET-MAD relaxed 56 starts, and then 32 changes to the lowest. The starts brought the free molecule down onto the layer or into a hole in it, or took its poses from the clean face, so a lower form may lie behind a barrier. Some were set aside, as it bonded to a spectator (8 starts); two spectators came within bonding distance (5 starts); a spectator rose out of contact with the slab (2 starts). Another learned potential relaxed the lowest again. DFT relaxed 5 of the proposed structures.", "reaction": "Si3H8(g) → Si3H8*", "its_energy_eV": {"covered": {"rev-vdW-DF2": -0.37, "r²SCAN+rVV10": -0.39, "optB88-vdW": -0.5, "RPBE": 0.22, "range": "0.72 eV, 195% of their mean size (0.13 eV without RPBE)", "signs": "differ, but only by RPBE's"}, "clean": {"rev-vdW-DF2": -2.16, "r²SCAN+rVV10": -2.26, "optB88-vdW": -1.95, "RPBE": -0.95}}, "rise_from_the_clean_face_eV": {"rev-vdW-DF2": 1.79, "r²SCAN+rVV10": 1.87, "optB88-vdW": 1.45, "RPBE": 1.16, "range": "0.71 eV, 45% of their mean size (0.42 eV without RPBE)", "signs": "agree"}, "entrance": {"about": "A rough estimate of what it costs to get through the layer. PET-MAD pressed the molecule through the layer onto the slab and lifted it off in several ways, and DFT relaxed only the highest point of the lowest one or two, with the height of its centre held and springs that keep its bonds from stretching far, which can raise it. A point whose layer then moved by over 0.8 Å is passed over, so the easiest way in may be lower. It lay 1.8 Å from the slab. That is no saddle, it includes any rearranging of the layer, and the factor has no entropy. The layer moved by up to 0.3 Å in that relaxation, so a point further in may lie higher.", "above_the_free_molecule_eV": {"rev-vdW-DF2": 0.75, "r²SCAN+rVV10": 0.74, "optB88-vdW": 0.83, "RPBE": 2.3, "range": "1.56 eV, 135% of their mean size (0.09 eV without RPBE)", "signs": "agree"}, "°C": [200, 300, 400], "log10_Boltzmann_factor": {"rev-vdW-DF2": [-8.0, -6.6, -5.6], "r²SCAN+rVV10": [-7.9, -6.5, -5.6], "optB88-vdW": [-8.8, -7.3, -6.2], "RPBE": [-24.5, -20.2, -17.2], "range": [16.6, 13.7, 11.6], "range_without_RPBE": [0.9, 0.8, 0.6]}}, "in_rev-vdW-DF2": {"bonded": "it lies clear of the slab", "bonded_on_the_clean_face": "Si to 1 Mo; H to 1 Mo (×3); Si to 2 Mo and 2 Si", "bonds_to_the_slab_Å": "none, and the nearest contact is 4.33 Å", "own_bonds_Å": {"Si1–H2": 1.5, "Si1–H3": 1.5, "Si1–H4": 1.49, "Si1–Si5": 2.35, "Si5–H6": 1.5, "Si5–H7": 1.5, "Si5–Si8": 2.35, "Si8–H9": 1.49, "Si8–H10": 1.49, "Si8–H11": 1.5}, "bader_charge_e": -0.02, "bader_charges_e": {"Si1": 1.94, "Si5": 1.27, "Si8": 1.94}, "work_function_eV": {"the_layer_alone": 4.83, "with_it": 4.83}, "wavenumbers_cm-1": "31 32 45 50 67 74 102 107 113 309 367 411 421 450 545 570 684 692 842 856 894 911 917 918 923 2122 2133 2138 2143 2148 2151 2153 2158", "to_the_nearest_spectators_Å": ["H7–I(l) 3.23", "H7–I(l) 3.28", "Si5–I(l) 4.17"], "structure_Å": "Si1 0.00 0.00 5.71; H2 -1.47 0.00 5.46; H3 0.65 0.93 4.74; H4 0.25 0.51 7.10; Si5 0.86 -2.18 5.52; H6 0.26 -3.02 6.61; H7 0.43 -2.77 4.21; Si8 3.20 -2.28 5.72; H9 3.87 -1.40 4.72; H10 3.60 -1.85 7.09; H11 3.67 -3.68 5.50; I(l) 2.17 -4.54 2.14; I(l) -1.88 -1.70 2.14; I(l) 2.23 -0.18 2.12"}, "notes": ["Si3H8* is bound differently on the clean face (Si to 1 Mo; H to 1 Mo (×3); Si to 2 Mo and 2 Si), so the two faces' values are of unlike states."], "doubts": ["Some of these results are doubtful; see the notes after them."], "notes_on_the_results": {"doubts": ["On PET-MAD 12 of 56 starts of Si3H8* broke up, so it may split where it reaches the slab, as most of those starts put it in a ready hole in the layer. Its state is only the lowest that stayed whole.", "On PET-MAD 9 of 48 starts of Si3H8* on the clean face broke up, so it may split as it lands. Its state is only the lowest that stayed whole."]}, "run_times": ["a search for a fragment's layers with the learned potential PET-MAD (84 atoms): 1,198 s on 16 vCPUs (AMD EPYC).", "anneals by molecular dynamics, and relaxations with a learned potential, and not DFT (80 atoms): 90 s on one shared H100.", "relaxations with a learned potential, and not DFT, 2 runs (80 to 91 atoms): 1 s each on one shared H100.", "rev-vdW-DF2 relaxation of a slab in our DFT code, 8 runs (80 to 91 atoms): 91 to 270 s each on 16 vCPUs (AMD EPYC).", "rev-vdW-DF2 single point on a slab in our DFT code, with a search for lower electronic states, 7 runs (80 to 91 atoms): 34 to 414 s each on 16 vCPUs (AMD EPYC, Intel Xeon).", "a search for a fragment's poses with the learned potential PET-MAD (83 atoms): 602 s on 16 vCPUs (AMD EPYC).", "a search for a fragment's poses among spectators with the learned potential PET-MAD (91 atoms): 1,046 s on 16 vCPUs (Intel Xeon).", "r²SCAN+rVV10 single point on a slab in our DFT code, with a search for lower electronic states, 4 runs (80 to 91 atoms): 178 to 430 s each on 16 vCPUs (AMD EPYC, Intel Xeon).", "optB88-vdW single point on a slab in our DFT code, with a search for lower electronic states, 4 runs (80 to 91 atoms): 54 to 124 s each on 16 vCPUs (AMD EPYC, Intel Xeon).", "RPBE single point on a slab in our DFT code, with a search for lower electronic states, 4 runs (80 to 91 atoms): 42 to 60 s each on 16 vCPUs (AMD EPYC).", "rev-vdW-DF2 force constants of an adsorbate by finite differences in our DFT code, 2 runs (91 atoms): 614 to 739 s each on 16 vCPUs (AMD EPYC).", "rev-vdW-DF2 relaxation with a molecule's height held in our DFT code, with the learned potential PET-MAD choosing the steps (91 atoms): 123 s on 16 vCPUs (AMD EPYC)."]}